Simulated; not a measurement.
{"formula": "KOH·H2O", "space_group": "P2_1/c", "property": "Bader charges", "method": {"name": "r²SCAN, with Bader's analysis of the density", "program": "our DFT code", "known_error": "In our tests on over 100 crystals, our DFT code's and VASP's mean charges of an element differed by 0.01 e in the median, and by about 0.3 e at most, in perchlorates, where our DFT code's match a calculation with all the electrons."}, "notes": ["Sites are numbered by element in the order of the structure's list, and are given only where an element's atoms differ by 0.05 e or more.", "A Bader charge is not an oxidation state: in a salt it's usually smaller, and in an alloy it also counts how the atoms share the space.", "Our own script averages the atoms' charges, and gives any maximum of the density on a bond between two like atoms of a non-metal or metalloid to those atoms.", "The remaining notes are on the crystal's structure and ground state.", "The gap in r²SCAN is typically 20 to 30% too narrow, by our tests."], "values": {"mean_charges_e": {"K": 0.87, "O": -1.34, "H": 0.6}, "charges_of_unlike_sites_e": {"H1": 0.62, "H2": 0.62, "H3": 0.57}, "mean_basin_volumes_Å3": {"K": 19.6, "O": 18.4, "H": 1.7}}, "structure": {"cell": {"a": 5.817, "b": 5.734, "c": 7.827, "beta": 109.53}, "sites": [["K", "4e", 0.2031, 0.2448, 0.4248], ["O", "4e", 0.1552, 0.7438, 0.4142], ["O", "4e", 0.4448, 0.6368, 0.7372], ["H", "4e", 0.269, 0.701, 0.5399], ["H", "4e", 0.2685, 0.7089, 0.8462], ["H", "4e", 0.488, 0.0271, 0.2469]], "relaxed_in": "r²SCAN", "starting_structure": "a calculated one from the Materials Project"}, "ground_state": {"method": "r²SCAN", "program": "our DFT code", "energy_above_hull_meV_per_atom": 0, "magnetic_order": "none"}, "run_times": {"this_property": ["Our DFT code, r²SCAN single point with Bader charges (24 atoms, 160 k-points): 8 s on 16 vCPUs (AMD EPYC)."]}}